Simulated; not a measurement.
{"material": "amorphous SiO₂ on monolayer MoS₂", "family": "amorphous insulators on monolayer channels", "design": {"channel": "MoS2", "host": "Si", "guest": null, "share": 0.4, "nitrogen": 0}, "what": "one periodic stack of amorphous SiO₂ and monolayer MoS₂, with two interfaces", "formula": "Mo12H8O88S24Si42", "method": "A stack is periodic, with one perfect trigonal prismatic sheet of 12 formula units between the two faces of a film of the insulator. The film was melted and quenched alone by the learned potential PET-MAD, with every mass set to 25 u, and four hydrogens on each face, which extra anions balance (two H₂O in an oxide). Restraints kept it within 21 Å, the anions apart, and each hydrogen on an anion near its face. That potential, with D3's dispersion, laid the sheet on the film and set the stack's height. Then r²SCAN+rVV10 relaxed its atoms for up to about eight steps at Γ, and r²SCAN at one other k-point lined up the sheet and the film's middle by the potentials at their atoms. The insulator's edges are medians over 6 cells of the glass alone, which PET-MAD quenched and r²SCAN relaxed. They are from PBE0 with 1/ε∞ of exact exchange, in one snapshot of PET-MAD's zero-point and 300 K vibrations. The sheet is cut from the 2H crystal, as r²SCAN+rVV10 relaxes that. Its edges are the free sheet's in HSE06, each moved as spin–orbit coupling moves r²SCAN's. The code is our DFT code, but for the crystal, the spin–orbit shifts and the glass's ε∞, which are VASP's.", "check_against_measurements": {"summary": "This method failed its check, against 20 barriers for holes by photoemission on MoS₂ and WS₂ of one or more layers. A change of insulator was 1.31 eV off (root mean square), where 0.5 was allowed and predicting no change gives 1.28. The values were 1.0 eV off, and the worst, one each of TiO₂ and ZnO, 2.5 eV. Three changes of channel on silica were 0.95 eV off, against 0.57. Six conduction edges by internal photoemission were from 0.4 eV too low to 1.4 eV too high. These figures are from before hydrogen was tethered to the anions in the melt. The channel's gap, which the barrier for electrons subtracts, is unchecked, as are the density, the permittivity and the bonds.", "properties": {}}, "caveats": ["The barriers rest on the dipoles of the film's faces, which the potential and the assumed amount of hydrogen set, and the standard errors leave that out. The potential feels no long-range field, and nothing keeps a film unpolarised. So a stack's barriers are for the film's middle, between faces whose own can differ by 2 eV. An insulator that is grown on a sheet may meet it quite differently, and its screening of the sheet's gap isn't included.", "A stack has a gap if r²SCAN gives it over 0.3 eV at its one k-point. The others are averaged in, and the mean is unsound if they are the majority.", "By our own rule, a cell is partly crystallised if its cations' strongest Bragg peak is over half a perfect crystal's. Glassy ones have 0.15 to 0.4 of it, and some lie between.", "The hybrid's gaps of these glasses can miss those of real films by about 2 eV either way. Silica's is 9.9 eV against a measured 8.9 (Afanas'ev and Stesmans, 2000).", "The quick quench leaves defects in some films, such as molecules of water, or silicon with under four anions."], "against_photoemission": "In this design's mean, the insulator's conduction edge over the channel's valence edge is 1.62 eV above one group's measured value. In this design's estimate for four sheets, against channels of more than one layer, the insulator's conduction edge over the channel's valence edge is 1.18 eV above one group's measured value.", "this_stack": {"electron_barrier_ev": null, "hole_barrier_ev": 4.189, "r2scan_gap_at_one_k_point_ev": 2.126}, "mean_of_all_stacks": {"electron_barrier_ev": null, "hole_barrier_ev": 4.207, "percent_with_a_gap": 75.0}, "partly_crystallised": false, "strongest_bragg_peak_of_the_cations": 0.243, "closest_pair_across_without_hydrogen": {"atoms": "S–O", "angstrom": 2.99}, "hydrogens_on_no_anion": 0, "quench_ps": 13.8, "structure_from_learned_potential": {"lattice_angstrom": [[11.0, 0.0, 0.0], [-5.5, 9.526, 0.0], [0.0, 0.0, 27.85]], "sites_fractional": [["Mo", 0.1799, 0.6668, 0.0611], ["S", 0.8467, 0.3338, 0.0054], ["S", 0.8457, 0.3335, 0.1169], ["Mo", 0.3455, 0.0001, 0.0608], ["S", 0.0139, 0.6674, 0.0059], ["S", 0.0132, 0.6668, 0.1171], ["Mo", 0.1787, 0.1655, 0.0605], ["S", 0.8477, 0.8344, 0.0054], ["S", 0.8452, 0.8332, 0.1168], ["Mo", 0.3449, 0.4996, 0.06], ["S", 0.0128, 0.1674, 0.0052], ["S", 0.0136, 0.1676, 0.1167], ["Mo", 0.5125, 0.8336, 0.0606], ["S", 0.1778, 0.4998, 0.0048], ["S", 0.1801, 0.5008, 0.1167], ["Mo", 0.5134, 0.3328, 0.0601], ["S", 0.1786, 0.9992, 0.0051], ["S", 0.1798, 0.0006, 0.1169], ["Mo", 0.6796, 0.6663, 0.0606], ["S", 0.3453, 0.332, 0.0044], ["S", 0.3474, 0.3335, 0.1148], ["Mo", 0.8466, 0.0007, 0.0609], ["S", 0.5131, 0.6672, 0.0045], ["S", 0.5116, 0.6657, 0.1159], ["Mo", 0.6791, 0.1671, 0.0605], ["S", 0.3455, 0.8335, 0.005], ["S", 0.3465, 0.8342, 0.1167], ["Mo", 0.8461, 0.4999, 0.0611], ["S", 0.5119, 0.1659, 0.0046], ["S", 0.5123, 0.1671, 0.1164], ["Mo", 0.0134, 0.8338, 0.0614], ["S", 0.6801, 0.4999, 0.0048], ["S", 0.6786, 0.5, 0.1165], ["Mo", 0.0131, 0.3339, 0.0611], ["S", 0.6802, 0.0004, 0.0049], ["S", 0.6793, 0.0013, 0.1161], ["O", 0.2551, 0.1035, 0.4496], ["O", 0.6966, 0.6694, 0.6679], ["Si", 0.2161, 0.0288, 0.648], ["Si", 0.8059, 0.7687, 0.434], ["O", 0.0739, 0.4252, 0.36], ["Si", 0.48, 0.7469, 0.2484], ["Si", 0.0928, 0.3442, 0.763], ["Si", 0.5877, 0.4829, 0.4912], ["O", 0.6538, 0.3335, 0.7858], ["O", 0.5836, 0.8499, 0.2073], ["O", 0.2244, 0.3391, 0.5677], ["Si", 0.6493, 0.7442, 0.7083], ["Si", 0.6659, 0.1908, 0.784], ["O", 0.2962, 0.8887, 0.7604], ["Si", 0.8085, 0.5894, 0.3436], ["O", 0.8667, 0.6927, 0.297], ["Si", 0.8691, 0.8636, 0.787], ["O", 0.4647, 0.918, 0.6871], ["O", 0.0248, 0.2101, 0.7263], ["Si", 0.6541, 0.9176, 0.3395], ["O", 0.2201, 0.9006, 0.6739], ["O", 0.241, 0.7105, 0.3172], ["O", 0.6025, 0.3889, 0.6717], ["O", 0.9177, 0.1562, 0.8902], ["O", 0.0973, 0.7527, 0.2515], ["Si", 0.5088, 0.0865, 0.3568], ["O", 0.0348, 0.3367, 0.5075], ["Si", 0.0822, 0.0994, 0.7285], ["O", 0.6884, 0.902, 0.6937], ["Si", 0.2223, 0.9087, 0.5611], ["O", 0.1241, 0.0836, 0.675], ["Si", 0.0493, 0.5817, 0.7245], ["O", 0.7057, 0.0964, 0.639], ["O", 0.4301, 0.1617, 0.7331], ["O", 0.6568, 0.4552, 0.3319], ["Si", 0.5784, 0.3361, 0.2902], ["O", 0.9613, 0.8907, 0.4536], ["O", 0.7685, 0.5455, 0.6021], ["Si", 0.6406, 0.5252, 0.6372], ["O", 0.2732, 0.4355, 0.3059], ["O", 0.7874, 0.212, 0.8208], ["O", 0.4917, 0.1061, 0.4821], ["Si", 0.0672, 0.2386, 0.5426], ["O", 0.3208, 0.7116, 0.2326], ["O", 0.6572, 0.0718, 0.5457], ["O", 0.5198, 0.4792, 0.7725], ["Si", 0.4988, 0.014, 0.5262], ["O", 0.6265, 0.803, 0.3832], ["O", 0.5158, 0.0699, 0.8063], ["Si", 0.3033, 0.7058, 0.5396], ["O", 0.8903, 0.7615, 0.8238], ["O", 0.6802, 0.165, 0.9081], ["O", 0.9869, 0.9383, 0.7458], ["O", 0.3563, 0.6171, 0.5716], ["Si", 0.8274, 0.2353, 0.8782], ["O", 0.81, 0.9752, 0.3177], ["O", 0.3683, 0.938, 0.3672], ["O", 0.0219, 0.965, 0.2752], ["O", 0.1969, 0.6053, 0.4984], ["O", 0.0601, 0.2827, 0.8166], ["Si", 0.7726, 0.1639, 0.5871], ["Si", 0.0346, 0.481, 0.4961], ["Si", 0.9376, 0.0547, 0.28], ["O", 0.4809, 0.6389, 0.7148], ["O", 0.4937, 0.3509, 0.4562], ["O", 0.15, 0.6891, 0.4004], ["Si", 0.3685, 0.437, 0.2613], ["Si", 0.1082, 0.007, 0.4807], ["O", 0.5249, 0.1754, 0.3081], ["O", 0.6706, 0.4231, 0.5228], ["O", 0.4324, 0.846, 0.515], ["O", 0.0238, 0.2209, 0.2949], ["Si", 0.179, 0.6637, 0.264], ["Si", 0.4469, 0.2684, 0.6884], ["O", 0.9275, 0.396, 0.8933], ["O", 0.5007, 0.1857, 0.3972], ["O", 0.3904, 0.0208, 0.5645], ["O", 0.0751, 0.1134, 0.5127], ["O", 0.4931, 0.4912, 0.6096], ["O", 0.3658, 0.3557, 0.6989], ["O", 0.9263, 0.1736, 0.5781], ["O", 0.9417, 0.5198, 0.5322], ["O", 0.1394, 0.1191, 0.8581], ["O", 0.0205, 0.438, 0.7491], ["O", 0.6809, 0.3682, 0.2441], ["O", 0.9726, 0.4619, 0.4422], ["Si", 0.0256, 0.8206, 0.2883], ["O", 0.9098, 0.5264, 0.3563], ["Si", 0.0012, 0.1356, 0.8459], ["O", 0.4691, 0.5018, 0.5193], ["O", 0.372, 0.1643, 0.6436], ["O", 0.256, 0.3607, 0.2181], ["O", 0.1147, 0.8554, 0.338], ["Si", 0.22, 0.8027, 0.3574], ["Si", 0.1087, 0.3901, 0.3066], ["O", 0.4821, 0.6, 0.2497], ["Si", 0.4046, 0.4814, 0.7369], ["Si", 0.4295, 0.1833, 0.4481], ["O", 0.635, 0.0489, 0.357], ["O", 0.8872, 0.6196, 0.9008], ["Si", 0.3742, 0.0481, 0.7799], ["Si", 0.5648, 0.3993, 0.8107], ["O", 0.4152, 0.2872, 0.8362], ["Si", 0.2657, 0.151, 0.8196], ["O", 0.0831, 0.4903, 0.2672], ["O", 0.2593, 0.4539, 0.7599], ["O", 0.8149, 0.687, 0.3876], ["O", 0.885, 0.9975, 0.8173], ["Si", 0.0296, 0.5251, 0.3896], ["Si", 0.6365, 0.0156, 0.6886], ["Si", 0.7928, 0.4528, 0.5612], ["O", 0.7028, 0.6387, 0.4701], ["O", 0.8646, 0.0438, 0.2276], ["O", 0.6656, 0.5091, 0.8505], ["Si", 0.3039, 0.8453, 0.7053], ["O", 0.1456, 0.9638, 0.5971], ["O", 0.2062, 0.1756, 0.7686], ["O", 0.782, 0.3156, 0.5864], ["O", 0.685, 0.1322, 0.732], ["O", 0.7411, 0.8723, 0.4188], ["O", 0.5341, 0.825, 0.3003], ["O", 0.1492, 0.9057, 0.5107], ["O", 0.4462, 0.3489, 0.2723], ["O", 0.9373, 0.6227, 0.7192], ["O", 0.7324, 0.7501, 0.8943], ["Si", 0.7921, 0.6606, 0.8667], ["O", 0.2111, 0.6729, 0.7063], ["Si", 0.3826, 0.483, 0.5682], ["O", 0.7216, 0.7657, 0.7607], ["O", 0.2135, 0.7588, 0.572], ["H", 0.9248, 0.0941, 0.2009], ["H", 0.6817, 0.9145, 0.2149], ["H", 0.7619, 0.3576, 0.248], ["H", 0.2903, 0.3434, 0.1884], ["H", 0.9644, 0.6927, 0.9184], ["H", 0.6594, 0.7025, 0.9178], ["H", 0.6017, 0.088, 0.8923], ["H", 0.8972, 0.4652, 0.8943]]}, "structure_after_r2scan": {"lattice_angstrom": [[11.0, 0.0, 0.0], [-5.5, 9.526, 0.0], [0.0, 0.0, 27.85]], "sites_fractional": [["Mo", 0.2064, 0.664, 0.06], ["S", 0.8724, 0.3305, 0.0042], ["S", 0.8721, 0.3302, 0.1162], ["Mo", 0.3722, 0.997, 0.0604], ["S", 0.0396, 0.6642, 0.0044], ["S", 0.0396, 0.6634, 0.1164], ["Mo", 0.2053, 0.1631, 0.0601], ["S", 0.8735, 0.8305, 0.0041], ["S", 0.8716, 0.8303, 0.1162], ["Mo", 0.372, 0.4971, 0.0596], ["S", 0.0396, 0.1641, 0.0039], ["S", 0.0382, 0.1635, 0.1161], ["Mo", 0.5395, 0.8308, 0.0597], ["S", 0.2052, 0.497, 0.0036], ["S", 0.2061, 0.4976, 0.116], ["Mo", 0.5396, 0.3303, 0.0602], ["S", 0.2055, 0.9967, 0.0042], ["S", 0.2057, 0.9971, 0.1166], ["Mo", 0.7059, 0.6633, 0.0599], ["S", 0.3722, 0.3295, 0.0039], ["S", 0.3729, 0.3307, 0.1154], ["Mo", 0.8724, 0.9971, 0.0596], ["S", 0.5394, 0.6637, 0.0036], ["S", 0.5387, 0.6634, 0.1156], ["Mo", 0.7056, 0.1638, 0.0598], ["S", 0.3725, 0.8312, 0.0039], ["S", 0.3733, 0.8303, 0.116], ["Mo", 0.8722, 0.497, 0.0602], ["S", 0.5377, 0.1632, 0.0043], ["S", 0.5396, 0.1636, 0.1164], ["Mo", 0.0392, 0.8305, 0.0605], ["S", 0.7054, 0.4961, 0.0039], ["S", 0.706, 0.4974, 0.1163], ["Mo", 0.0391, 0.3308, 0.06], ["S", 0.7061, 0.9976, 0.0034], ["S", 0.7061, 0.9976, 0.1152], ["O", 0.2468, 0.104, 0.4501], ["O", 0.6901, 0.6703, 0.6687], ["Si", 0.2088, 0.0298, 0.6481], ["Si", 0.7991, 0.7676, 0.4345], ["O", 0.0681, 0.4237, 0.3598], ["Si", 0.4691, 0.746, 0.2476], ["Si", 0.0868, 0.3468, 0.7633], ["Si", 0.5787, 0.4828, 0.4912], ["O", 0.6487, 0.3354, 0.7859], ["O", 0.5708, 0.8518, 0.2069], ["O", 0.2161, 0.3396, 0.5689], ["Si", 0.6428, 0.746, 0.7088], ["Si", 0.6604, 0.1925, 0.7846], ["O", 0.2877, 0.8921, 0.7609], ["Si", 0.8015, 0.5872, 0.3445], ["O", 0.8558, 0.6914, 0.2982], ["Si", 0.8627, 0.8661, 0.7874], ["O", 0.4583, 0.9204, 0.6882], ["O", 0.0188, 0.2135, 0.7262], ["Si", 0.644, 0.9147, 0.3384], ["O", 0.2145, 0.9024, 0.6739], ["O", 0.2291, 0.7061, 0.3171], ["O", 0.5954, 0.3902, 0.6715], ["O", 0.9147, 0.1619, 0.8906], ["O", 0.0854, 0.7491, 0.252], ["Si", 0.4999, 0.0841, 0.357], ["O", 0.0272, 0.3373, 0.5084], ["Si", 0.0749, 0.1017, 0.7285], ["O", 0.6817, 0.9032, 0.6935], ["Si", 0.2135, 0.9078, 0.5618], ["O", 0.1181, 0.0858, 0.6752], ["Si", 0.0451, 0.5867, 0.727], ["O", 0.6986, 0.099, 0.6396], ["O", 0.4234, 0.1644, 0.7328], ["O", 0.6488, 0.453, 0.3341], ["Si", 0.5724, 0.3366, 0.2915], ["O", 0.9526, 0.891, 0.4549], ["O", 0.7614, 0.5469, 0.602], ["Si", 0.6337, 0.5269, 0.6373], ["O", 0.2648, 0.4344, 0.3043], ["O", 0.7819, 0.212, 0.8209], ["O", 0.4826, 0.1077, 0.4838], ["Si", 0.0595, 0.2394, 0.5435], ["O", 0.3095, 0.7097, 0.2326], ["O", 0.6486, 0.0719, 0.5466], ["O", 0.5148, 0.4807, 0.7719], ["Si", 0.49, 0.0141, 0.5273], ["O", 0.621, 0.8005, 0.3819], ["O", 0.5095, 0.0729, 0.8064], ["Si", 0.2942, 0.7055, 0.5397], ["O", 0.8857, 0.7649, 0.824], ["O", 0.6858, 0.1856, 0.9093], ["O", 0.9784, 0.9408, 0.7456], ["O", 0.3481, 0.6173, 0.5715], ["Si", 0.8287, 0.2448, 0.8777], ["O", 0.7986, 0.9732, 0.3156], ["O", 0.3588, 0.9356, 0.3663], ["O", 0.0124, 0.9626, 0.2755], ["O", 0.1886, 0.6055, 0.4983], ["O", 0.055, 0.2842, 0.8167], ["Si", 0.7646, 0.1648, 0.5876], ["Si", 0.0265, 0.4808, 0.496], ["Si", 0.9288, 0.0531, 0.279], ["O", 0.4743, 0.6413, 0.7152], ["O", 0.4867, 0.3511, 0.4558], ["O", 0.1423, 0.6873, 0.4006], ["Si", 0.3621, 0.4365, 0.2602], ["Si", 0.1004, 0.0077, 0.4815], ["O", 0.5166, 0.1749, 0.3088], ["O", 0.662, 0.4238, 0.523], ["O", 0.4235, 0.8464, 0.5154], ["O", 0.0146, 0.2188, 0.2947], ["Si", 0.1675, 0.6604, 0.2639], ["Si", 0.4394, 0.2703, 0.688], ["O", 0.9339, 0.4075, 0.8887], ["O", 0.4921, 0.1811, 0.3982], ["O", 0.3817, 0.0192, 0.5661], ["O", 0.0681, 0.1145, 0.5137], ["O", 0.4862, 0.4938, 0.6099], ["O", 0.3588, 0.358, 0.6988], ["O", 0.9182, 0.1743, 0.5788], ["O", 0.9329, 0.5198, 0.5317], ["O", 0.1347, 0.121, 0.8582], ["O", 0.0147, 0.4409, 0.7502], ["O", 0.6775, 0.3708, 0.2462], ["O", 0.9649, 0.4593, 0.4419], ["Si", 0.015, 0.818, 0.2887], ["O", 0.9045, 0.5249, 0.3553], ["Si", 0.9961, 0.1381, 0.8466], ["O", 0.4589, 0.4992, 0.5194], ["O", 0.3644, 0.1659, 0.6432], ["O", 0.2523, 0.3558, 0.2166], ["O", 0.1044, 0.8519, 0.3383], ["Si", 0.2104, 0.7998, 0.3573], ["Si", 0.1002, 0.388, 0.306], ["O", 0.4727, 0.5998, 0.248], ["Si", 0.3986, 0.4836, 0.737], ["Si", 0.4212, 0.183, 0.4486], ["O", 0.6253, 0.0454, 0.3567], ["O", 0.8843, 0.6236, 0.901], ["Si", 0.3686, 0.0522, 0.7798], ["Si", 0.5613, 0.4031, 0.8107], ["O", 0.4108, 0.2907, 0.8359], ["Si", 0.2608, 0.1552, 0.8195], ["O", 0.0725, 0.487, 0.2669], ["O", 0.2538, 0.4554, 0.7606], ["O", 0.8115, 0.6831, 0.3896], ["O", 0.8794, 0.9999, 0.8181], ["Si", 0.0228, 0.5231, 0.3893], ["Si", 0.63, 0.0171, 0.6891], ["Si", 0.7848, 0.4537, 0.5611], ["O", 0.6927, 0.6397, 0.4706], ["O", 0.8588, 0.0428, 0.2262], ["O", 0.6619, 0.513, 0.8504], ["Si", 0.2971, 0.8474, 0.706], ["O", 0.1365, 0.9631, 0.5976], ["O", 0.1987, 0.1771, 0.7686], ["O", 0.7743, 0.3167, 0.5864], ["O", 0.6791, 0.1332, 0.7327], ["O", 0.7372, 0.8715, 0.4166], ["O", 0.522, 0.8214, 0.3], ["O", 0.1426, 0.9065, 0.5111], ["O", 0.4425, 0.3523, 0.273], ["O", 0.9369, 0.6331, 0.7242], ["O", 0.7281, 0.753, 0.8947], ["Si", 0.7883, 0.6641, 0.8672], ["O", 0.2054, 0.6753, 0.7073], ["Si", 0.3745, 0.4833, 0.5686], ["O", 0.7141, 0.769, 0.7615], ["O", 0.204, 0.7574, 0.5723], ["H", 0.9208, 0.0908, 0.1996], ["H", 0.6699, 0.9143, 0.2135], ["H", 0.7451, 0.34, 0.2466], ["H", 0.2893, 0.3343, 0.1885], ["H", 0.9612, 0.6961, 0.9189], ["H", 0.6572, 0.7079, 0.919], ["H", 0.6031, 0.1054, 0.8968], ["H", 0.9026, 0.4755, 0.8926]]}, "definitions": "The barrier for holes is the channel's valence edge less the insulator's, and that for electrons is the insulator's conduction edge less the channel's. By our own rule, the glass's valence edge passes over one filled level for every 20 anions, which in oxides usually puts it 0.2 to 0.7 eV under the highest, and with nitrogen can put it further. Its conduction edge passes over up to as many empty levels that are spread over fewer than ten atoms.", "notes_on_the_results": {"why_null": "The main method's barriers for electrons are left null, as their mean misses the measurements on this pair by over 1 eV. So are any other method's that miss by as much, and any estimate that is made from them. Those for holes share the same line-up and weren't compared, so they're doubtful too."}, "run_times": ["r²SCAN and HSE06 on the channel in our DFT code, 2 runs (3 to 12 atoms): 8 to 30 s each on 16 vCPUs (AMD EPYC, Intel Xeon).", "melt, quench and vibrations of the glass with PET-MAD, 6 runs (117 atoms): 2,438 to 2,602 s each on 4 vCPUs (AMD EPYC).", "r²SCAN relaxation of the glass in our DFT code, 6 runs (117 atoms): 114 to 294 s each on 16 vCPUs (AMD EPYC, Intel Xeon).", "levels of the glass in our DFT code, once with HSE06 and twice with dielectric-dependent PBE0, 6 runs (117 atoms): 205 to 374 s each on 16 vCPUs (AMD EPYC, Intel Xeon).", "melt and quench of the film with PET-MAD, 16 runs (138 atoms): 1,742 to 2,291 s each on 4 vCPUs (AMD EPYC).", "relaxation of the sheet on the film with PET-MAD and D3, 16 runs (174 atoms): 276 to 835 s each on 4 vCPUs (AMD EPYC).", "r²SCAN+rVV10 relaxation of the stack in our DFT code, 16 runs (174 atoms): 51 to 294 s each on 16 vCPUs (AMD EPYC, Intel Xeon)."]}